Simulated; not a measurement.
{"material": "amorphous Nb₀.₉Hf₀.₁O₂.₁N₀.₂₃ on InAs", "family": "amorphous insulators on silicon, germanium and other cubic channels", "design": {"channel": "InAs", "host": "Nb", "guest": "Hf", "share": 0.1, "nitrogen": 0.1}, "what": "one cell of amorphous Nb₀.₉Hf₀.₁O₂.₁N₀.₂₃", "formula": "Hf3Nb27N7O63", "method": "Quenched from the melt with the learned potential PET-MAD, which also gave the vibrations, and relaxed with its cell in r²SCAN (our DFT code). The gap with vibrations is from one snapshot, so its difference from the gap at rest is noisy. A gap is at Γ. It passes over one filled level for every 20 anions, and up to as many empty ones that are spread over fewer than ten atoms. The optical permittivity is from r²SCAN in VASP.", "check_against_measurements": {"summary": "This method failed its check, against internal photoemission from one group on 12 channels and photoemission from seven groups on silicon. Between channels, a change in the insulator's conduction edge over the channel's valence edge was 0.68 eV off (root mean square), where 0.5 was allowed and predicting no change gives 0.70. A change of insulator was 0.69 eV off for electrons, against 0.64, and 0.87 for holes, against 0.92. Without silica, both were about twice as far off as predicting no change. Against internal photoemission, the conduction edges of insulators other than silica lay 0.5 eV too low on silicon, on average, and 0.5 eV too high on germanium. Barriers for holes were 0.7 eV too high on average, and Al₂O₃'s and HfO₂'s on silicon 0.9 to 2.3 eV too high. Nine of the alloy channels weren't compared, SiGe among them. The channel's gap, which the barrier for electrons subtracts, is unchecked, as are the density, the permittivity and the bonds.", "properties": {}}, "caveats": ["By our own rule, a cell is partly crystallised if its cations' strongest Bragg peak is over half a perfect crystal's. Glassy ones have 0.15 to 0.4 of it, and some lie between.", "The hybrid's gaps of these glasses can miss those of real films by about 2 eV either way. Silica's is 9.9 eV against a measured 8.9 (Afanas'ev and Stesmans, 2000)."], "quench_ps": 14.4, "partly_crystallised": false, "gap_ev": {"r2scan": 2.996, "hse06": 3.881, "dielectric_dependent_pbe0": 4.489, "dielectric_dependent_pbe0_with_vibrations": 4.304}, "cations": {"Hf": {"anions_around": 5.667, "median_bond_angstrom": 2.061}, "Nb": {"anions_around": 5.407, "median_bond_angstrom": 1.96}}, "largest_force_left_ev_angstrom": 0.047, "structure_from_learned_potential": {"lattice_angstrom": [[12.044, 0.0, 0.0], [0.0, 12.044, 0.0], [0.0, 0.0, 12.044]], "sites_fractional": [["O", 0.2889, 0.4836, 0.9555], ["Nb", 0.5854, 0.2348, 0.6998], ["Nb", 0.4953, 0.9676, 0.2732], ["Nb", 0.768, 0.6868, 0.0572], ["O", 0.8776, 0.8944, 0.297], ["O", 0.3839, 0.2334, 0.3861], ["O", 0.6017, 0.3453, 0.5876], ["Nb", 0.6901, 0.8063, 0.584], ["Nb", 0.8084, 0.9103, 0.9325], ["O", 0.7902, 0.7504, 0.914], ["O", 0.4843, 0.8409, 0.8716], ["O", 0.629, 0.0842, 0.7501], ["Nb", 0.7466, 0.8154, 0.3446], ["Nb", 0.9672, 0.4731, 0.1539], ["O", 0.372, 0.361, 0.1256], ["O", 0.496, 0.443, 0.389], ["O", 0.5066, 0.104, 0.2028], ["O", 0.8889, 0.2236, 0.9477], ["Nb", 0.2873, 0.4775, 0.6126], ["N", 0.9694, 0.0775, 0.2257], ["Nb", 0.351, 0.3859, 0.8475], ["Hf", 0.628, 0.2325, 0.1975], ["O", 0.8089, 0.8447, 0.0931], ["O", 0.5046, 0.4325, 0.9234], ["N", 0.3235, 0.5839, 0.5051], ["O", 0.0143, 0.754, 0.1851], ["O", 0.4172, 0.048, 0.9965], ["O", 0.681, 0.7168, 0.2127], ["O", 0.6668, 0.955, 0.9293], ["Nb", 0.3793, 0.1917, 0.0658], ["N", 0.9591, 0.6734, 0.744], ["O", 0.3475, 0.8949, 0.2733], ["Nb", 0.2336, 0.8797, 0.3786], ["O", 0.6324, 0.3981, 0.1632], ["O", 0.0259, 0.4533, 0.8437], ["O", 0.7887, 0.8817, 0.4974], ["O", 0.9797, 0.2281, 0.7239], ["Nb", 0.249, 0.2459, 0.4709], ["O", 0.621, 0.6224, 0.041], ["O", 0.278, 0.4996, 0.2758], ["N", 0.4891, 0.8374, 0.12], ["O", 0.4616, 0.6793, 0.3058], ["Nb", 0.859, 0.1784, 0.8085], ["O", 0.7557, 0.6627, 0.6103], ["O", 0.4798, 0.0041, 0.4173], ["O", 0.1277, 0.6828, 0.9302], ["Nb", 0.1308, 0.1283, 0.2398], ["O", 0.507, 0.1616, 0.5735], ["O", 0.5309, 0.2504, 0.0565], ["Hf", 0.4067, 0.0127, 0.573], ["O", 0.938, 0.4596, 0.6254], ["N", 0.8734, 0.5779, 0.0791], ["Nb", 0.9503, 0.9274, 0.16], ["O", 0.433, 0.5661, 0.1207], ["O", 0.6186, 0.246, 0.3636], ["O", 0.7633, 0.1669, 0.1575], ["O", 0.2627, 0.8526, 0.9978], ["O", 0.3852, 0.4958, 0.7323], ["O", 0.113, 0.4576, 0.0928], ["Nb", 0.4094, 0.8947, 0.9937], ["O", 0.86, 0.0221, 0.8209], ["O", 0.0748, 0.2143, 0.1111], ["O", 0.8879, 0.0229, 0.038], ["O", 0.2708, 0.1187, 0.5521], ["O", 0.6436, 0.9227, 0.2797], ["Nb", 0.5701, 0.9427, 0.7716], ["Nb", 0.509, 0.4276, 0.0723], ["Nb", 0.9062, 0.6112, 0.613], ["O", 0.2251, 0.3525, 0.763], ["N", 0.0097, 0.5317, 0.2931], ["Nb", 0.3891, 0.5535, 0.3695], ["O", 0.3024, 0.8915, 0.5156], ["O", 0.1556, 0.5477, 0.6884], ["Nb", 0.5323, 0.694, 0.1625], ["O", 0.8421, 0.6881, 0.345], ["Nb", 0.5129, 0.2966, 0.461], ["O", 0.3151, 0.2499, 0.943], ["O", 0.8988, 0.3362, 0.1649], ["Nb", 0.2565, 0.5155, 0.1132], ["O", 0.7063, 0.8586, 0.7373], ["O", 0.1527, 0.0047, 0.3582], ["Nb", 0.072, 0.5976, 0.8153], ["N", 0.1465, 0.2323, 0.3504], ["O", 0.5481, 0.8931, 0.6124], ["O", 0.2781, 0.1322, 0.1667], ["O", 0.4251, 0.002, 0.7351], ["O", 0.9925, 0.6691, 0.4999], ["O", 0.3656, 0.353, 0.5492], ["Nb", 0.0003, 0.6776, 0.3339], ["O", 0.9969, 0.8473, 0.9899], ["O", 0.7366, 0.2633, 0.7597], ["O", 0.1479, 0.7517, 0.364], ["Nb", 0.1213, 0.7904, 0.0567], ["Nb", 0.9186, 0.1783, 0.1119], ["Hf", 0.0608, 0.3698, 0.6986], ["O", 0.4699, 0.2787, 0.7829], ["O", 0.1145, 0.9311, 0.1465], ["O", 0.2191, 0.6617, 0.1236], ["O", 0.6319, 0.757, 0.4432], ["O", 0.1598, 0.3621, 0.5578]]}, "structure_after_r2scan": {"lattice_angstrom": [[11.911, -0.059, -0.278], [-0.059, 11.74, 0.102], [-0.278, 0.102, 12.205]], "sites_fractional": [["O", 0.2825, 0.4829, 0.9552], ["Nb", 0.5807, 0.2433, 0.7057], ["Nb", 0.512, 0.972, 0.2831], ["Nb", 0.7564, 0.6753, 0.0491], ["O", 0.901, 0.8337, 0.2919], ["O", 0.3831, 0.2313, 0.3915], ["O", 0.5953, 0.3566, 0.5942], ["Nb", 0.7016, 0.8108, 0.5986], ["Nb", 0.8121, 0.8983, 0.9178], ["O", 0.7773, 0.7311, 0.9074], ["O", 0.4846, 0.8427, 0.8812], ["O", 0.6275, 0.0887, 0.7596], ["Nb", 0.7461, 0.7971, 0.3617], ["Nb", 0.9565, 0.4663, 0.1576], ["O", 0.3682, 0.3658, 0.1269], ["O", 0.4883, 0.4484, 0.387], ["O", 0.51, 0.1147, 0.2181], ["O", 0.8848, 0.2286, 0.9558], ["Nb", 0.287, 0.4792, 0.6075], ["N", 0.9605, 0.0564, 0.2288], ["Nb", 0.3473, 0.3898, 0.8479], ["Hf", 0.6334, 0.2444, 0.2104], ["O", 0.8047, 0.8294, 0.0863], ["O", 0.5008, 0.4404, 0.9295], ["N", 0.3221, 0.5853, 0.4984], ["O", 0.0253, 0.747, 0.1605], ["O", 0.43, 0.0559, 0.0059], ["O", 0.6873, 0.7015, 0.2316], ["O", 0.671, 0.9504, 0.9319], ["Nb", 0.3773, 0.1994, 0.0737], ["N", 0.964, 0.6955, 0.7024], ["O", 0.3588, 0.9098, 0.2702], ["Nb", 0.2496, 0.8681, 0.3697], ["O", 0.6372, 0.4135, 0.175], ["O", 0.0141, 0.474, 0.8184], ["O", 0.7998, 0.8792, 0.5057], ["O", 0.9747, 0.2386, 0.7299], ["Nb", 0.2468, 0.2412, 0.4723], ["O", 0.6031, 0.6116, 0.0551], ["O", 0.2613, 0.4956, 0.2723], ["N", 0.5027, 0.8414, 0.1304], ["O", 0.4527, 0.6936, 0.3142], ["Nb", 0.8582, 0.1867, 0.8154], ["O", 0.7563, 0.6655, 0.6149], ["O", 0.5001, 0.9997, 0.4266], ["O", 0.1272, 0.7053, 0.9044], ["Nb", 0.1273, 0.1168, 0.2355], ["O", 0.5101, 0.163, 0.578], ["O", 0.5322, 0.2637, 0.0699], ["Hf", 0.4135, 0.0061, 0.5723], ["O", 0.9402, 0.4718, 0.5936], ["N", 0.8595, 0.5626, 0.0703], ["Nb", 0.9496, 0.9122, 0.1497], ["O", 0.4249, 0.5675, 0.1413], ["O", 0.6239, 0.2547, 0.3745], ["O", 0.7519, 0.1544, 0.1636], ["O", 0.2685, 0.8606, 0.0023], ["O", 0.3831, 0.5002, 0.7328], ["O", 0.1011, 0.4491, 0.0959], ["Nb", 0.4177, 0.9005, 0.0018], ["O", 0.8627, 0.0279, 0.8225], ["O", 0.0614, 0.2074, 0.1174], ["O", 0.8777, 0.0178, 0.0364], ["O", 0.273, 0.1084, 0.55], ["O", 0.6643, 0.924, 0.2904], ["Nb", 0.5726, 0.9418, 0.7805], ["Nb", 0.513, 0.4414, 0.0772], ["Nb", 0.9127, 0.6252, 0.5691], ["O", 0.2182, 0.3553, 0.762], ["N", 0.9869, 0.5446, 0.2888], ["Nb", 0.3768, 0.5577, 0.3622], ["O", 0.3157, 0.8778, 0.5094], ["O", 0.1571, 0.5539, 0.6738], ["Nb", 0.533, 0.6937, 0.1808], ["O", 0.8429, 0.6698, 0.4108], ["Nb", 0.513, 0.3012, 0.4637], ["O", 0.3129, 0.2501, 0.9457], ["O", 0.8872, 0.3266, 0.1775], ["Nb", 0.2476, 0.507, 0.1097], ["O", 0.7246, 0.8679, 0.7491], ["O", 0.1529, 0.9834, 0.3485], ["Nb", 0.0708, 0.6183, 0.7864], ["N", 0.1468, 0.2197, 0.3485], ["O", 0.5538, 0.8854, 0.6256], ["O", 0.2744, 0.1317, 0.1655], ["O", 0.4271, 0.9983, 0.734], ["O", 0.0357, 0.6806, 0.4884], ["O", 0.365, 0.3521, 0.5508], ["Nb", 0.0024, 0.6938, 0.3311], ["O", 0.9826, 0.8486, 0.9745], ["O", 0.7332, 0.2742, 0.7657], ["O", 0.1675, 0.7359, 0.3361], ["Nb", 0.1213, 0.7912, 0.039], ["Nb", 0.9031, 0.1662, 0.1161], ["Hf", 0.0558, 0.38, 0.6875], ["O", 0.4639, 0.2821, 0.7862], ["O", 0.1091, 0.9389, 0.1251], ["O", 0.2155, 0.6586, 0.1015], ["O", 0.6309, 0.7601, 0.4529], ["O", 0.1582, 0.3597, 0.5534]]}, "run_times": ["r²SCAN and HSE06 on the channel's crystal in our DFT code (8 atoms): 52 s on 16 vCPUs (AMD EPYC).", "melt, quench and vibrations of the glass with PET-MAD, 6 runs (100 atoms): 1,738 to 2,160 s each on 4 vCPUs (AMD EPYC).", "r²SCAN relaxation of the glass in our DFT code, 6 runs (100 atoms): 207 to 495 s each on 16 vCPUs (AMD EPYC, Intel Xeon).", "levels of the glass in our DFT code, once with HSE06 and twice with dielectric-dependent PBE0, 6 runs (100 atoms): 319 to 639 s each on 16 vCPUs (AMD EPYC, Intel Xeon).", "melt and quench of the insulator on the channel with PET-MAD, 10 runs (256 atoms): 662 to 1,524 s each on 16 vCPUs (AMD EPYC, Intel Xeon).", "r²SCAN relaxation of the stack in our DFT code, 10 runs (256 atoms): 535 to 1,210 s each on 16 vCPUs (AMD EPYC, Intel Xeon)."]}